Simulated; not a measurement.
{"material": "amorphous Sc₀.₉Mg₀.₁O₁.₄₅ on monolayer MoTe₂", "family": "amorphous insulators on monolayer channels", "design": {"channel": "MoTe2", "host": "Sc", "guest": "Mg", "share": 0.1, "nitrogen": 0}, "what": "band alignment of amorphous Sc₀.₉Mg₀.₁O₁.₄₅ and monolayer MoTe₂, as the mean of 15 stacks", "method": "A stack is periodic, with one perfect trigonal prismatic sheet of 12 formula units between the two faces of a film of the insulator. The film was melted and quenched alone by the learned potential PET-MAD, with every mass set to 25 u, and four hydrogens on each face, which extra anions balance (two H₂O in an oxide). Restraints kept it within 21 Å, the anions apart, and each hydrogen on an anion near its face. That potential, with D3's dispersion, laid the sheet on the film and set the stack's height. Then r²SCAN+rVV10 relaxed its atoms for up to about eight steps at Γ, and r²SCAN at one other k-point lined up the sheet and the film's middle by the potentials at their atoms. The insulator's edges are medians over 6 cells of the glass alone, which PET-MAD quenched and r²SCAN relaxed. They are from PBE0 with 1/ε∞ of exact exchange, in one snapshot of PET-MAD's zero-point and 300 K vibrations. The sheet is cut from the 2H crystal, as r²SCAN+rVV10 relaxes that. Its edges are the free sheet's in HSE06, each moved as spin–orbit coupling moves r²SCAN's. The code is our DFT code, but for the crystal, the spin–orbit shifts and the glass's ε∞, which are VASP's. VASP is version 6.6.1, in our patched build r9 for the channel, and our patched build r10 for the permittivity. Stacks and cells of the glass are tested by their structures, with limits of our own, and those that fail are left out of the means. A stack fails if its film flew apart in the melt, if its film is polarised, if it holds a molecule of N₂, or if it partly crystallised. A cell of the glass fails for either of the last two reasons, and also counts as partly crystallised if neighbouring cations' bond-order vectors q₆ overlap by over 0.5 on average. One with a bond between two anions is also run in r²SCAN on 2×2×2 k-points, and fails unless it has a gap of at least 0.5 eV there. Any that fail several tests are counted under only one. The method's own check against measurements was made without these tests. A film counts as polarised if its ions' formal charges, such as −2 for O, add up to a dipole of over 15 e Å, or if its potential varies by over 1 eV with depth. That potential is r²SCAN's at the atoms, less the bulk glass's, averaged over each of six layers 3 Å deep, and without the part that the two surfaces share in the median of this design's films. PET-MAD gives forces in two ways, as the gradient of its energy and by a quicker direct prediction, which needn't agree with it. The glass alone was quenched with the gradient. The stacks, and the glasses in the method's own check against measurements, were quenched with the direct forces. The optical permittivity is from r²SCAN in VASP.", "check_against_measurements": {"summary": "This method failed its check, against 20 barriers for holes by photoemission on MoS₂ and WS₂ of one or more layers. A change of insulator was 1.31 eV off (root mean square), where 0.5 was allowed and predicting no change gives 1.28. The values were 1.0 eV off, and the worst, one each of TiO₂ and ZnO, 2.5 eV. Three changes of channel on silica were 0.95 eV off, against 0.57. Six conduction edges by internal photoemission were from 0.4 eV too low to 1.4 eV too high. These figures are from before hydrogen was tethered to the anions in the melt. The channel's gap, which the barrier for electrons subtracts, is unchecked, as are the density, the permittivity and the bonds.", "properties": {}}, "caveats": ["A stack has a gap if r²SCAN gives it over 0.3 eV at its one k-point. The others are averaged in, and the mean is unsound if they are the majority.", "By our own rule, a cell is partly crystallised if its cations' strongest Bragg peak is over half a perfect crystal's. Glassy ones have 0.15 to 0.4 of it, and some lie between.", "The hybrid's gaps of these glasses can miss those of real films by about 2 eV either way. Silica's is 9.9 eV against a measured 8.9 (Afanas'ev and Stesmans, 2000).", "The quick quench leaves defects in some films, such as molecules of water, or silicon with under four anions."], "caution": "Some of these results are doubtful; see the notes after them.", "percent_of_stacks_with_a_gap": 100.0, "channel_gap_ev": 1.373, "values": {"electron_barrier_ev": 2.671, "hole_barrier_ev": 1.943, "insulator_gap_ev": 5.988, "density_g_cm3": 3.654, "optical_permittivity": 4.114}, "standard_errors_of_sampling": {"electron_barrier_ev": 0.085, "hole_barrier_ev": 0.075, "insulator_gap_ev": 0.076, "density_g_cm3": 0.031, "optical_permittivity": 0.032}, "standard_deviation_between_stacks_ev": 0.252, "with_the_glass_edges_from": {"r2scan": {"electron_barrier_ev": 1.882, "hole_barrier_ev": 1.034}, "hse06": {"electron_barrier_ev": 2.393, "hole_barrier_ev": 1.714}, "dielectric_dependent_pbe0_at_rest": {"electron_barrier_ev": 2.737, "hole_barrier_ev": 2.08}}, "tests_of_the_structures": {"stacks": {"calculated": 15, "passed": 15}, "cells_of_the_glass": {"calculated": 6, "passed": 6}}, "estimate_for_four_sheets": {"how": "No such stack was calculated. Four free sheets' edges are placed by the potentials at their outermost sheet's atoms, in the monolayer's line-up. They are from a 6×6 k-mesh, which can widen the gap by about 0.1 eV.", "electron_barrier_ev": 2.691, "hole_barrier_ev": 1.936, "channel_gap_ev": 1.36}, "definitions": "The barrier for holes is the channel's valence edge less the insulator's, and that for electrons is the insulator's conduction edge less the channel's. By our own rule, the glass's valence edge passes over one filled level for every 20 anions, which in oxides usually puts it 0.2 to 0.7 eV under the highest, and with nitrogen can put it further. Its conduction edge passes over up to as many empty levels that are spread over fewer than ten atoms.", "notes_on_the_results": {"caveats": ["The barriers rest on the dipoles of the film's faces, which the potential and the assumed amount of hydrogen set, and the standard errors leave that out. The potential feels no long-range field, and nothing keeps a film unpolarised. So a stack's barriers are for the film's middle, between faces whose own can differ by up to 1 eV in the stacks that count. An insulator that is grown on a sheet may meet it quite differently, and its screening of the sheet's gap isn't included."]}, "run_times": ["r²SCAN and HSE06 on the channel in our DFT code, 2 runs (3 to 12 atoms): 17 to 235 s each on 16 vCPUs (AMD EPYC, Intel Xeon).", "melt and quench of the film with PET-MAD, 16 runs (159 atoms): 1,037 to 3,453 s each on 4 vCPUs (AMD EPYC, Intel Xeon).", "relaxation of the sheet on the film with PET-MAD and D3, 16 runs (195 atoms): 449 to 844 s each on 4 vCPUs (AMD EPYC).", "r²SCAN+rVV10 relaxation of the stack in our DFT code, 15 runs (195 atoms): 122 to 194 s each on 16 vCPUs (AMD EPYC).", "melt, quench and vibrations of the glass with PET-MAD, on its energy's gradient, 6 runs (108 atoms): 1,767 to 1,915 s each on 4 vCPUs (Intel Xeon).", "r²SCAN relaxation of the glass in our DFT code, 6 runs (108 atoms): 91 to 303 s each on 16 vCPUs (AMD EPYC, Intel Xeon).", "levels of the glass in our DFT code, once with HSE06 and twice with dielectric-dependent PBE0, 6 runs (108 atoms): 228 to 357 s each on 16 vCPUs (AMD EPYC).", "r²SCAN+rVV10 relaxation of the stack in our DFT code, with no result as it stopped with an error, 2 runs: 103 to 145 s each on 16 vCPUs (AMD EPYC)."]}